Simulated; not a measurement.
{"property": "binding energies and charge levels of a defect pair", "host": "silicon", "formula": "Si", "space_group": "Fd-3m", "defect": "As on a site of Si next to Zn on a site of Si", "symbol": "As_Si–Zn_Si", "method": "The defects' values and the gaps are calculated by DFT, and not measured. The main ones are the hybrid HSE06's, with r²SCAN's beside them where those were obtained. The program is the DFT code, a plane-wave PAW code, at 420 eV, with one mean-value k-point in each supercell. In every functional the cell is held at r²SCAN's lattice, and the host's sites and the distances between them are r²SCAN's. At each charge r²SCAN relaxed many starts in the small cell (sites, bonds made or broken, spins and random moves), and the best of those in the main cell. HSE06 then relaxed the best few at the charges that might be stable, with further starts where a carrier might settle on one atom. In the main cell the lowest states' energies add r²SCAN's change from that k-point to a 2×2×2 mesh. Charged cells have Kumagai and Oba's correction (Phys. Rev. B 89, 195205), by our own code, with the static permittivity. Band edges are the perfect crystal's in the same functional, a hybrid's from a coarse mesh plus r²SCAN's change to a fine one, and they aren't shifted to the measured gap. As a check of the size, r²SCAN's lowest structures were relaxed again in the large cell. There is no spin–orbit coupling, dispersion term or vibrational energy. Each run's spin is collinear and fixed. Open shells with no net spin were tried only on dangling bonds in a covalent crystal, or where some moments had turned over by themselves. Holes on separate anions were mostly tried only with parallel spins, so their net spin is undecided.", "known_error": "Against 60 measured levels of pairs, most of them in Si and none a deep one in an oxide, this method's HSE06 missed by 0.09 eV on average and by at most 0.42, so close levels or spins may be in the wrong order, and 14 of the 60 came out metastable or at or beyond a band's edge. Against 18 measured binding energies HSE06 missed by 0.21 eV on average and by at most 0.74, nearly always binding too strongly. Other functionals' values weren't checked against measurements. Levels in wide-gap oxides and nitrides are probably less sure, since they move with the share of exact exchange. The large cell moved about 95% of r²SCAN's levels and bindings by 0.09 eV or less, though it tends to move a layered host's further. Searching 61 defects again, with three times the random moves, found a lower state in HSE06 for 5 of them, by 0.2 to 0.5 eV, and at 7 of 183 stable charges.", "definitions": "The two parts are nearest neighbours of their kinds of site, and an interstitial lies beside its partner or on an atom beside it. A binding energy is the separate parts' energy less the pair's, so it's positive where they attract. At a fixed charge the parts share it in the cheapest way that their counted states allow, which may leave a hole (h⁺) or an electron (e⁻) to the crystal. At a given Fermi level each has its own stable charge, and electrons come and go at that level. A neutral defect is the lowest of its neutral state and its charged ones with their carriers given to the crystal, at the band's edge or self-trapped. Each charge has the lowest sites, shape and spin that were found for it, so a level may join states on unlike sites. Levels are thermodynamic. Stable charges, structures and unlabelled values are HSE06's. A level at or just beyond an edge is of a localised state, and may lie inside the real gap, above all where HSE06's is too narrow. Another functional's values are for the same charges, from its own valence band, and may lie outside its own gap. They're left out where no such state was obtained in it, or its lowest isn't counted. A state isn't counted if a carrier has over 30% of its weight spread on the far half of the atoms, so shallow, hydrogen-like levels are missing, and such a donor or acceptor shows as charged across the gap. Nor is one in which the host breaks down at an extreme charge, by joining its anions with more holes than the parts bring or by further atoms leaving their sites, though most that have a milder charge's shape do count, as do most pairs with v_O at +2. Such states weren't searched in full. A state's energy is its cell's less the perfect cell's, with its electrons exchanged at the valence band's top and no reservoir for its atoms. Its nearest atoms are in Å from its middle. An atom's moment is the spin in its share of the cell, which can be a neighbour's dangling bond's. A small v is a vacancy.", "notes_with_values_in_HSE06_unless_they_name_another_method": ["Some of these results are doubtful; see the notes after them."], "band_gap_eV": {"HSE06": 1.14, "r2SCAN": 0.77}, "binding_energies": {"at_fixed_charge": [{"reaction": "As_Si(+1) + Zn_Si(0) → As_Si–Zn_Si(+1)", "binding_eV": {"HSE06": 0.71}}, {"reaction": "As_Si(+1) + Zn_Si(-1) → As_Si–Zn_Si(0)", "binding_eV": {"HSE06": 1.02, "r2SCAN": 1.0, "r2SCAN_in_the_large_cell": 1.0}}, {"reaction": "As_Si(+1) + Zn_Si(-2) → As_Si–Zn_Si(-1)", "binding_eV": {"HSE06": 1.32, "r2SCAN": 1.28, "r2SCAN_in_the_large_cell": 1.27}}], "by_fermi_level_in_HSE06": [{"fermi_level": "the valence band's top", "reaction": "As_Si(+1) + Zn_Si(0) → As_Si–Zn_Si(+1)", "binding_eV": {"HSE06": 0.71}}, {"fermi_level": "mid-gap", "reaction": "As_Si(+1) + Zn_Si(-1) + e⁻ → As_Si–Zn_Si(-1)", "binding_eV": {"HSE06": 1.27}}, {"fermi_level": "the conduction band's bottom", "reaction": "As_Si(+1) + Zn_Si(-2) → As_Si–Zn_Si(-1)", "binding_eV": {"HSE06": 1.32}}], "between_neutral_defects_in_HSE06": {"binding_eV": {"HSE06": 1.84}, "with_their_carriers_in_the_crystal": ["As_Si(+1)"]}, "further_apart_in_r2SCAN": {"charge": -1, "about": "Some pairings beyond nearest neighbours, on the nearest pair's kinds of site, each relaxed once at its spin, with no search. A negative energy means that it's bound more strongly.", "pairings": [{"sites_apart_Å": 3.85, "energy_above_the_nearest_pair_eV": {"r2SCAN": 0.63}}, {"sites_apart_Å": 4.52, "energy_above_the_nearest_pair_eV": {"r2SCAN": 0.74}}, {"sites_apart_Å": 5.45, "energy_above_the_nearest_pair_eV": {"r2SCAN": 0.81}}]}}, "stable_charges_in_HSE06": [1, 0, -1], "charge_transition_levels": [{"transition": "(+1/0)", "above_valence_band_eV": {"HSE06": 0.01}, "below_conduction_band_in_HSE06_eV": 1.13}, {"transition": "(0/-1)", "above_valence_band_eV": {"HSE06": 0.32, "r2SCAN": 0.17, "r2SCAN_in_the_large_cell": 0.19}, "below_conduction_band_in_HSE06_eV": 0.82}], "parts_alone": {"As_Si": {"stable_charges_in_HSE06": [1], "charge_transition_levels": []}, "Zn_Si": {"stable_charges_in_HSE06": [0, -1, -2], "charge_transition_levels": [{"transition": "(0/-1)", "above_valence_band_eV": {"HSE06": 0.32, "r2SCAN": 0.18, "r2SCAN_in_the_large_cell": 0.2}, "below_conduction_band_in_HSE06_eV": 0.83}, {"transition": "(-1/-2)", "above_valence_band_eV": {"HSE06": 0.63, "r2SCAN": 0.45, "r2SCAN_in_the_large_cell": 0.46}, "below_conduction_band_in_HSE06_eV": 0.52}], "levels_at_or_just_beyond_an_edge_in_HSE06": [{"transition": "(+1/0)", "above_valence_band_eV": {"HSE06": 0.01, "r2SCAN": -0.06, "r2SCAN_in_the_large_cell": -0.04}, "below_conduction_band_in_HSE06_eV": 1.14}]}}, "states": [{"method": "HSE06, with r²SCAN's change to the finer mesh in its energy", "charge": 1, "stable_for_fermi_levels_eV": [0.0, 0.01], "net_spin_μB": 2, "structure": "One As lies on a 4-fold site of Si, with 3 Si at 2.39 to 2.40 Å and 1 Zn at 2.44 Å. One Zn lies on a 4-fold site of Si, with 1 As at 2.44 Å and 3 Si at 2.44 to 2.45 Å. Those two atoms are 2.44 Å apart. Its largest moments, in μB, are 0.28 on Zn, 0.24 on Si, 0.24 on Si and 0.23 on Si.", "energy_eV": {"HSE06": -6902.361}, "of_which_Kumagai_Oba_correction_eV": 0.11, "nearest_atoms": ["As -0.71 -0.71 -0.70", "Zn 0.71 0.71 0.70", "Si -2.09 -2.09 0.68", "Si -2.08 0.69 -2.08", "Si 0.69 -2.08 -2.08", "Si 2.13 2.13 -0.69", "Si -0.70 2.14 2.11", "Si 2.14 -0.70 2.11"], "next_state_found": {"method": "HSE06, with r²SCAN's change to the finer mesh in its energy", "higher_by_eV": {"HSE06": 0.05}, "net_spin_μB": 0, "structure": "One As lies on a 4-fold site of Si, with 3 Si at 2.39 to 2.40 Å and 1 Zn at 2.44 Å. One Zn lies on a 4-fold site of Si, with 3 Si at 2.33 to 2.48 Å and 1 As at 2.44 Å. Those two atoms are 2.44 Å apart."}}, {"method": "HSE06, with r²SCAN's change to the finer mesh in its energy", "charge": 0, "stable_for_fermi_levels_eV": [0.01, 0.32], "net_spin_μB": 1, "structure": "One As lies on a 4-fold site of Si, with 3 Si at 2.39 Å and 1 Zn at 2.45 Å. One Zn lies on a 4-fold site of Si, with 3 Si at 2.34 to 2.42 Å and 1 As at 2.45 Å. Those two atoms are 2.45 Å apart. Its largest moments, in μB, are 0.19 on Si, 0.18 on Si and 0.14 on Zn.", "energy_eV": {"HSE06": -6902.348}, "of_which_Kumagai_Oba_correction_eV": 0, "nearest_atoms": ["As -0.72 0.68 0.72", "Zn 0.72 -0.68 -0.72", "Si 2.05 0.70 -2.06", "Si -2.10 -0.69 2.10", "Si -2.09 2.07 -0.66", "Si 0.65 2.07 2.09", "Si 2.02 -2.14 0.70", "Si -0.71 -2.14 -2.03"]}, {"method": "HSE06, with r²SCAN's change to the finer mesh in its energy", "charge": -1, "stable_for_fermi_levels_eV": [0.32, 1.14], "net_spin_μB": 0, "structure": "One As lies on a 4-fold site of Si, with 3 Si at 2.39 Å and 1 Zn at 2.46 Å. One Zn lies on a 4-fold site of Si, with 3 Si at 2.35 Å and 1 As at 2.46 Å. Those two atoms are 2.46 Å apart.", "energy_eV": {"HSE06": -6902.029}, "of_which_Kumagai_Oba_correction_eV": 0.077, "nearest_atoms": ["As -0.71 0.71 0.71", "Zn 0.71 -0.71 -0.71", "Si 2.03 -2.02 0.72", "Si -0.72 -2.02 -2.03", "Si 2.02 0.72 -2.03", "Si -2.10 2.10 -0.65", "Si 0.65 2.10 2.10", "Si -2.10 -0.65 2.10"]}], "search": {"charges_tried": [-3, -2, -1, 0, 1, 2, 3], "r2SCAN_relaxations_in_the_small_cell": 243, "r2SCAN_relaxations_in_the_main_cell": 8, "HSE06_relaxations": 4}, "host_crystal": {"lattice": "relaxed in r²SCAN", "primitive_cell_Å": ["0.0000 2.7221 -2.7221", "-2.7221 -2.7221 0.0000", "0.0000 2.7221 2.7221"], "atoms_Å": ["Si -2.0415 0.6805 -2.0416", "Si -0.6805 2.0416 2.0416"], "static_permittivity_in_r2SCAN_xx_yy_zz": [11.7, 11.7, 11.7], "supercells": {"small": {"atoms": 64, "nearest_image_Å": 10.9}, "main": {"atoms": 216, "nearest_image_Å": 16.3, "matrix": [[-3, -6, -3], [-3, 0, 3], [-3, 0, -3]], "k_point": [0.23, -0.23, -0.25]}, "large": {"atoms": 512, "nearest_image_Å": 21.8}}}, "notes_on_the_results": {"notes_with_values_in_HSE06_unless_they_name_another_method": ["As_Si–Zn_Si(+1) has another spin within 0.1 eV, so its spin is undecided.", "Zn_Si(+1) has another spin within 0.1 eV, so its spin is undecided."]}, "run_times": ["search of many r²SCAN relaxations, four at a time, in the small cell, 11 runs (64 atoms): 320 to 911 s each on 16 vCPUs (AMD EPYC, Intel Xeon).", "r²SCAN relaxation, in the main cell, 12 runs: 70 to 340 s each on 8 vCPUs (AMD EPYC).", "HSE06 band edges, in the primitive cell (2 atoms): 7 s on 32 vCPUs (AMD EPYC).", "r²SCAN band edges, in the primitive cell, 2 runs (2 atoms): 6 to 14 s each on 32 vCPUs (AMD EPYC).", "HSE06 relaxation, in the main cell, 5 runs: 7 to 22 s each on one H100.", "r²SCAN single point, in the main cell on 2×2×2 k-points, 12 runs: 87 to 727 s each on 16 vCPUs (AMD EPYC, Intel Xeon).", "r²SCAN single point, in the main cell, 4 runs: 80 to 163 s each on 8 vCPUs (AMD EPYC, Intel Xeon).", "r²SCAN relaxation, in the large cell: 113 s on 32 vCPUs (AMD EPYC).", "r²SCAN relaxation, in the large cell, 3 runs: 10 to 18 s each on one H100."]}